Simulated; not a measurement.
{"formula": "ZnPuCl6", "space_group": "P-31m", "property": "Bader charges", "method": {"name": "r²SCAN+rVV10, with Bader's analysis of the density", "program": "our DFT code", "known_error": "In our tests on over 100 crystals, our DFT code's and VASP's mean charges of an element differed by 0.01 e in the median, and by about 0.3 e at most, in perchlorates, where our DFT code's match a calculation with all the electrons."}, "notes": ["A Bader charge is not an oxidation state: in a salt it's usually smaller, and in an alloy it also counts how the atoms share the space.", "Our own script averages the atoms' charges, and gives any maximum of the density on a bond between two like atoms of a non-metal or metalloid to those atoms.", "The values leave out spin–orbit coupling.", "The remaining notes are on the crystal's structure and ground state.", "A partly filled 5f shell has several states in r²SCAN, and a calculation can end in one that is up to 0.1 eV per atom above the lowest, with another gap and another ranking of the magnetic orders.", "r²SCAN puts the filled 5f levels of plutonium too high and the empty ones too low, so the real gap may be much wider than r²SCAN's, as it was by 1.5 to 2 eV in our tests of three dioxides.", "r²SCAN+rVV10 can choose the wrong magnetic order, or give one to a crystal that really has none."], "caution": "The crystal's structure or ground state is in some doubt; see the notes after the results.", "structure": {"cell": {"a": 6.216, "c": 6.454}, "sites": [["Zn", "1a", 0, 0, 0], ["Pu", "1b", 0, 0, 0.5], ["Cl", "6k", 0.3144, 0, 0.2327]], "relaxed_in": "r²SCAN+rVV10", "starting_structure": "a calculated one from the Alexandria database"}, "values": {"mean_charges_e": {"Zn": 1.21, "Pu": 2.24, "Cl": -0.57}, "mean_basin_volumes_Å3": {"Zn": 10.2, "Pu": 18.2, "Cl": 30.9}}, "ground_state": {"method": "r²SCAN+rVV10", "program": "our DFT code", "energy_above_hull_meV_per_atom": 79, "magnetic_order": "ferromagnetic", "kind_of_order_is_decided_in_this_method": false}, "notes_on_the_results": {"notes": ["The remaining notes are on the crystal's structure and ground state.", "The crystal's relaxation began in space group C2/m with 8 atoms in the primitive cell, and ended within 0.03 Å of the higher symmetry of space group P-31m.", "The ground state's moments on plutonium are the spins alone, without the orbital moments that spin–orbit coupling brings. The real moments on plutonium, and their order, may be quite different, or they may vanish.", "The magnetic order is undecided, since the lowest states are too close to rank with confidence."]}, "run_times": {"this_property": ["Our DFT code, r²SCAN+rVV10 single point with Bader charges (8 atoms, 6×6×6 k-mesh, spin-polarised): 44 s on 16 vCPUs (Intel Xeon)."]}}